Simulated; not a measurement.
{"formula": "Ca2Ir4PtB4", "space_group": "Fmmm", "property": "optical response and colour of a metal", "method": {"name": "r²SCAN", "program": "dft", "known_error": "In our tests on 21 metals, its reflectance near 633 nm missed the measured one by 4 percentage points in the median, but by 19 to 28 in copper, TiN and AuAl₂, and in an earlier test by 38 in VN."}, "notes": ["The spectrum is that of independent particles, without local fields or spin–orbit coupling. The free electrons' damping isn't calculated, but taken as 0.1 eV. The transitions between bands are smeared by 0.1 eV, and their lifetimes, which would smooth peaks and dips, are left out.", "A reflectance is a flat surface's at normal incidence, and the colour is that of its mirror reflection in daylight. They and ε are means over polarisations. The film is free-standing and has that mean ε, and the sunlight is AM1.5G. The sphere is far smaller than the wavelength, and a value for a range is a mean over photon energy.", "The lowest plasmon is taken as the first energy at which ε₁ rises through zero with an ε₂ under 2, or under 5 if that zero is sharp. The strongest peak of energy loss can lie far higher. Over 8 eV ε₁ often grazes zero, so the plasmon can be many eV wide, and another zero could have counted. Its energy hasn't been tested against measurement."], "values": {"unscreened_plasma_energy_of_free_electrons_eV": 2.17, "least_unscreened_plasma_energy_over_polarisations_eV": 1.6, "polarisation_of_plasmon_and_onset": "along b", "lowest_plasmon_eV": 16.37, "interband_onset_eV": null, "reflectance_percent": {"450 nm": 44, "550 nm": 51, "633 nm": 57, "650 nm": 58}, "permittivity_at_633_nm": {"ε1": 0.86, "ε2": 23}, "interband_ε2": {"0.5 eV": 9.5, "0.75 eV": 14, "1 eV": 21, "1.25 eV": 23, "1.5 eV": 28, "2 eV": 21, "3 eV": 11, "5 eV": 8.1}, "colour_CIELAB": {"L*": 77, "a*": 1, "b*": 7, "C*": 7}, "sunlight_absorbed_by_an_opaque_piece_percent": 49, "daylight_through_a_10_nm_film_percent": 24, "width_of_hyperbolic_range_eV": 0.02, "absorption_of_a_small_sphere_in_water_um2_per_um3": {"400 to 700 nm": 16, "700 to 1350 nm": 3.2}, "mean_interband_ε2_from_800_to_2500_nm": 20}, "structure": {"cell": {"a": 5.543, "b": 9.795, "c": 11.314}, "sites": [["Ca", "8i", 0, 0, 0.3588], ["Ir", "8e", 0.25, 0.25, 0], ["Ir", "8f", 0.25, 0.25, 0.25], ["Pt", "4a", 0, 0, 0], ["B", "16m", 0, 0.1628, 0.1314]], "relaxed_in": "r²SCAN", "starting_structure": "a calculated one, made by putting other elements into a structure from the Materials Project or the Crystallography Open Database and relaxing it with the learned potential PET-OMat"}, "ground_state": {"method": "r²SCAN", "program": "dft", "energy_above_hull_meV_per_atom": 9, "magnetic_order": "none"}, "notes_on_the_results": {"notes": ["The free electrons' plasma energy is 2.17 eV (2.2 along a, 2.6 along b and 1.6 along c). The plasmon is given for light polarised along b, where the crystal conducts best. That polarisation's ε₁ first rises through zero at 0.49 eV, but with an ε₂ of 17 that is too damped to count as a plasmon. The lowest zero that is sharp, or has little loss, is the plasmon at 16.37 eV.", "Up to 8 eV, the mean ε₂ of the transitions between bands has a local peak of 29 at 1.6 eV. For light polarised along b, the ε₂ of the transitions between bands is already over 1 at 0.3 eV, the lowest energy that is looked at, so no onset is given. A clear window, in which it stays under 1 just above the plasmon, is looked for only where the plasmon lies under 5 eV.", "At 633 nm, by axis, ε is 0.40 + 22i along a, −9.2 + 23i along b and 11 + 24i along c. Depending on the polarisation, it reflects 55% along a, 64% along b and 52% along c, a contrast of 13 points by the unrounded values.", "The absorption of a small sphere of it in water has no strong, clear peak between 0.5 and 5 eV, but rises to 40 μm² per μm³ by 5 eV. The sphere's plasmon needs ε₁ near −3.5 and a small ε₂.", "From 5.85 eV to 7.97 eV, ε₁ is negative for one polarisation and positive for another, and that is the widest of several such stretches. But to count as hyperbolic it has to be larger in size than ε₂ in both, and no such range is 0.05 eV wide. Within that stretch it comes nearest at 7.33 eV, where ε is 0.08 + 6.2i along a, 1.6 + 7.7i along b and −1.4 + 6.4i along c."]}, "run_times": {"this_property": ["r²SCAN single point with independent-particle optics (11 atoms, 8×8×8 k-mesh, 143 bands, k·p interpolation between the k-points): 1.8 min on 4 vCPUs (AMD EPYC)."]}}